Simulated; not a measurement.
{"formula": "BaAu5In2", "space_group": "Pnma", "property": "Mössbauer parameters", "of": {"nucleus": "197Au"}, "method": {"name": "r²SCAN", "program": "dft", "known_error": "Those of linear gold(I) were 11 to 38% too small, and those of square-planar gold(III) up to 1.9 mm/s off, most of all where the measured one is near zero."}, "notes": ["Spin–orbit coupling is left out, which can move the gradients at and beside Au and In. In our tests it moved some heavy elements' by next to nothing, and Bi's in Bi₂Se₃ by over half.", "Where the asymmetry is near 1, the signs and Vzz's axis say little.", "The line was fitted to shifts from −1.47 to +2.45 mm/s, so one outside that range may be further off."], "caution": "Some of these results are doubtful; see the notes after them.", "values": {"sites": {"Au1": {"isomer_shift_mm_per_s": null, "quadrupole_splitting_mm_per_s": -0.4, "Vzz_1e21_V_per_m2": -3.61, "asymmetry": 0.46, "Vzz_axis": "at 25° to its shortest bond (to In)"}, "Au2": {"isomer_shift_mm_per_s": null, "quadrupole_splitting_mm_per_s": 1.65, "Vzz_1e21_V_per_m2": 14.7, "asymmetry": 0.6, "Vzz_axis": "at 87° to its shortest bond (to In)"}, "Au3": {"isomer_shift_mm_per_s": null, "quadrupole_splitting_mm_per_s": 2.52, "Vzz_1e21_V_per_m2": 20.8, "asymmetry": 0.96, "Vzz_axis": "at 76° to its shortest bond (to In)"}}}, "structure": {"cell": {"a": 9.284, "b": 7.373, "c": 10.715}, "sites": [["Ba", "4c", 0.2448, 0.25, 0.1195], ["Au", "4c", 0.1918, 0.25, 0.7365], ["Au", "8d", 0.0662, 0.5493, 0.3464], ["Au", "8d", 0.1161, 0.5582, 0.8843], ["In", "4c", 0.1273, 0.25, 0.4809], ["In", "4c", 0.4431, 0.25, 0.6063]], "relaxed_in": "r²SCAN", "starting_structure": "a guess, made by putting other elements into another crystal's structure, and relaxing or resizing it with learned potentials"}, "ground_state": {"method": "r²SCAN", "program": "dft", "energy_above_hull_meV_per_atom": 0, "magnetic_order": "none"}, "notes_on_the_results": {"notes": ["The parameters are for atoms at rest. Velocities are for the γ ray of 77.3 keV. The splitting has the sign of eQVzz, for the ground level's tabulated quadrupole moment Q of +547 mb (Stone, IAEA, INDC(NDS)-0833, 2021). A site's number counts its element's sites in the structure's order.", "At Au1 the isomer shift comes out as +1.86 mm/s.", "At Au1, a coarser mesh of k-points changes the quadrupole splitting by 0.04 mm/s.", "At Au2 the isomer shift comes out as +2.29 mm/s.", "At Au3 the isomer shift comes out as +3.08 mm/s.", "By Löwdin's projections in the DFT code, Au1's d orbitals hold 9.70 electrons, and dxy + dx²−y² − (dxz + dyz)/2 − dz² is +0.03, with z along the axis of Vzz; Au2's d orbitals hold 9.73 electrons, and dxy + dx²−y² − (dxz + dyz)/2 − dz² is −0.03, with z along the axis of Vzz; Au3's d orbitals hold 9.71 electrons, and dxy + dx²−y² − (dxz + dyz)/2 − dz² is −0.03, with z along the axis of Vzz. These counts move charge from anions to cations, so they compare only between sites with like neighbours, and to about 0.03 electron. A positive imbalance makes Vzz more positive, but uneven p orbitals, which aren't counted, often outweigh it.", "The isomer shift is against a source in Pt, from the density at the nucleus by a straight line that is fitted to the measured shifts of 12 sites. It misses those by nearly a fifth of their range, so the shift isn't given as a value.", "The remaining notes are on the crystal's structure and ground state.", "Learned potentials relaxed some other structures of this formula and put them higher, and DFT didn't calculate them, so one may still be lower."]}, "run_times": {"this_property": ["r²SCAN single point with electric field gradients (32 atoms, 144 k-points): 98 s on 16 vCPUs (Intel Xeon).", "r²SCAN single point with electric field gradients on a coarser k-mesh as a check (32 atoms, 72 k-points): 2.4 min on 4 vCPUs (Intel Xeon).", "r²SCAN single point (32 atoms, 120 k-points): 1.9 min on 16 vCPUs (Intel Xeon).", "Together these used 66 vCPU-minutes."]}}